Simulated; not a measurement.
{"formula": "CaGa2Al6", "space_group": "P4/mmm", "property": "plasma frequency and Fermi velocity", "method": {"name": "r²SCAN", "program": "The DFT code and BoltzTraP2 26.3.1", "known_error": "In our tests on 28 metals, its plasma frequencies missed the measured ones by 13% in the median and were mostly too high, most of all in the magnets Fe and FeSn, at 1.7 and 2.6 times the measured."}, "notes": ["BoltzTraP2 interpolated the bands from 2023 irreducible k-points. The sums over the Fermi surface are at 300 K, without spin–orbit coupling. The plasma frequency is Drude's, unscreened. All electrons are taken to have one mean free path λ, which isn't calculated. Correlations that make electrons heavier are left out."], "structure": {"cell": {"a": 4.091, "c": 9.686}, "sites": [["Ca", "1a", 0, 0, 0], ["Ga", "2h", 0.5, 0.5, 0.1281], ["Al", "1b", 0, 0, 0.5], ["Al", "1d", 0.5, 0.5, 0.5], ["Al", "4i", 0, 0.5, 0.2962]], "relaxed_in": "r²SCAN", "starting_structure": "a calculated one from the Alexandria database"}, "values": {"plasma_frequency_eV": 6.64, "rms_fermi_velocity_1e5_m_per_s": 9.0, "resistivity_times_mean_free_path_1e-16_ohm_m2": 10.9, "lowest_plasma_frequency_eV": 4.36, "highest_plasma_frequency_eV": 7.52, "resistivity_times_mean_free_path_along_best_axis_1e-16_ohm_m2": 8.87, "resistivity_times_mean_free_path_along_worst_axis_1e-16_ohm_m2": 19.9}, "ground_state": {"method": "r²SCAN", "program": "dft", "energy_above_hull_meV_per_atom": 48, "magnetic_order": "none"}, "notes_on_the_results": {"notes": ["The plasma frequency is 7.52 eV in the ab plane and 4.36 along c, with a root mean square of 6.64. On their own k-mesh, these sums have 0.38 states per eV and atom at the Fermi level.", "The resistivity times λ is 8.87 × 10⁻¹⁶ Ω m² in the ab plane and 19.9 along c, with a harmonic mean of 10.9."]}, "run_times": {"this_property": ["r²SCAN single point with band energies (9 atoms, 256 k-points, bands at 56 k-points): 10 s on 4 vCPUs (AMD EPYC).", "r²SCAN single point with band energies, 8 runs (9 atoms, 256 k-points): from 7 s (bands at 135 k-points) to 21 s (bands at 2,023 k-points) on 16 vCPUs (AMD EPYC), summing to 83 s.", "BoltzTraP2, band interpolation and Boltzmann transport, 5 runs (9 atoms, 6 bands): from 13 s (312 irreducible k-points) to 44 s (2,023 irreducible k-points) on 4 vCPUs (AMD EPYC), summing to 1.8 min.", "Together these used 30 vCPU-minutes."]}}